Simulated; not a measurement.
{"formula": "CsSnS3", "space_group": "P-1", "property": "band gap under pressure", "method": {"name": "r²SCAN+rVV10, from cells of slightly less and more volume with the shape and atoms relaxed, at 0 K", "program": "dft", "known_error": "In our tests of r²SCAN on nine mostly stiff crystals without moments, the gap's dE/d ln V was on average 1.0 eV from the measured one and its dE/dP 7 meV per GPa, though a soft crystal's error per GPa can be many times that."}, "notes": ["The slopes leave out spin–orbit coupling, which can change them.", "The remaining notes are on the crystal's structure and ground state.", "The gap in r²SCAN+rVV10 is typically 20 to 30% too narrow, by our tests."], "caution": "Some of these results are doubtful; see the notes after them.", "structure": {"cell": {"a": 6.794, "b": 7.002, "c": 7.706, "alpha": 94.4, "beta": 115.46, "gamma": 109.41}, "sites": [["Cs", "2i", 0.2342, 0.1845, 0.3703], ["Sn", "2i", 0.2242, 0.5166, 0.9259], ["S", "2i", 0.1695, 0.6109, 0.6066], ["S", "2i", 0.2217, 0.6971, 0.2066], ["S", "2i", 0.3386, 0.2235, 0.9463]], "relaxed_in": "r²SCAN+rVV10", "starting_structure": "a calculated one from the Materials Project"}, "values": {"gap_slope_with_pressure_meV_per_GPa": -121, "gap_slope_with_log_volume_eV": 1.24, "least_direct_gap_slope_with_log_volume_eV": 0.48, "hydrostatic_bulk_modulus_GPa": 10.3}, "ground_state": {"method": "r²SCAN+rVV10", "program": "dft", "energy_above_hull_meV_per_atom": 0, "band_gap_eV": 2.01, "band_gap_with_spin_orbit_eV": 2.01, "magnetic_order": "none"}, "notes_on_the_results": {"notes": ["With 2% less and more volume (steps of 0.02 in ln V), and the shape and atoms relaxed, the pressure changes by +0.23 and −0.18 GPa, which is a bulk modulus of 10.3 GPa. Each 1% of volume changes a by 0.06%, b by 1.10% and c by −0.07%, and the angles too.", "The r²SCAN+rVV10 gap changes by −26 meV when squeezed and by +24 meV when stretched, so dE/d ln V is 1.24 eV and dE/dP is −120.8 meV per GPa.", "The least direct gap changes by −10 meV when squeezed and by +9 meV when stretched, so its dE/d ln V is 0.48 eV and its dE/dP is −46.3 meV per GPa.", "A slope of under 1 eV in the volume is within the method's error, so even its sign is unsure."]}, "run_times": {"this_property": ["r²SCAN+rVV10 relaxation in a fixed cell, 9 runs (10 atoms, 150 k-points): from 17 s (4 steps) to 38 s (6 steps) on 16 vCPUs (AMD EPYC), summing to 3.9 min.", "r²SCAN+rVV10 single point with band energies, 3 runs (10 atoms, 36 k-points): from 7 s (bands at 69 k-points) to 8 s (bands at 83 k-points) on 16 vCPUs (AMD EPYC), summing to 23 s.", "Together these used 69 vCPU-minutes."]}}